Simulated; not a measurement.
{"formula": "TiCr2", "space_group": "Fd-3m", "property": "orbital make-up of the electronic states", "method": {"name": "r²SCAN, with Löwdin's projections of the states", "program": "our DFT code", "known_error": "In our tests on 61 crystals, our DFT code and VASP agreed within 0.05 eV on a centre and 1 point on a share nine times in ten, but another choice of orbitals often changes a share by 10 to 60% of itself, and typically moves a centre by 0.1 eV, or by 0.3 for an early metal's d and 0.7 for a metal's p."}, "notes": ["Our DFT code projects the states on free atoms' orbitals, made orthogonal by Löwdin's method, and our own script averages over energy, so counts and shares are approximate.", "A shell's centre is the mean energy of the middle 80% of its filled states, over all its element's atoms, and its marks are the means around their 10% and 90% points. Its count includes its share of the bonds, so a formally empty shell has one too.", "Energies are from the Fermi level, and states are counted down to −17 eV. A shell may have gaps between its marks, so its centre is a mean and needn't be a level. Weight in a distant band can pull a mark far out, and the centre too.", "Densities of states are of both spins, and are converged to about 5%, except beside narrow peaks and in dips. Those at the Fermi level are averaged over about 0.1 eV, so beside a steep edge they take in its tail.", "The rest of the states lies in shells that aren't named, such as most elements' outer s, or in no orbital, as between the atoms. Most metals' empty p shells aren't projected on, so their neighbours' counts and shares take in part of that weight.", "The remaining notes are on the crystal's structure and ground state.", "r²SCAN puts the magnetic metals Cr, Fe and Co too low in energy beside many of their compounds, so one that has been made can seem unstable, most of all where that element is among its competing phases."], "structure": {"origin_choice": 2, "cell": {"a": 6.823}, "sites": [["Ti", "8a", 0.125, 0.125, 0.125], ["Cr", "16d", 0.5, 0.5, 0.5]], "relaxed_in": "r²SCAN", "starting_structure": "a calculated one from the Materials Project"}, "values": {"filled_shells": {"Ti 3d": {"electrons_per_atom": 2.8, "centre_eV": -1.38, "lower_mark_eV": -3.2, "upper_mark_eV": -0.5}, "Cr 3d": {"electrons_per_atom": 5.2, "centre_eV": -1.78, "lower_mark_eV": -3.3, "upper_mark_eV": -0.7}}, "states_at_the_fermi_level_per_eV_per_atom": 0.46, "mean_states_per_eV_per_atom_in_ranges_from_the_fermi_level": {"−1.5 to 0 eV": 1.52, "−0.3 to 0 eV": 0.51, "0 to 0.3 eV": 0.47, "0 to 1.5 eV": 1.01}, "shares_at_the_fermi_level_percent": {"Cr 3d": 67, "Ti 3d": 22, "the rest": 11}, "states_at_the_fermi_level_per_eV_per_atom_of_its_element": {"Ti 3d": 0.3, "Cr 3d": 0.47}}, "ground_state": {"method": "r²SCAN", "program": "our DFT code", "energy_above_hull_meV_per_atom": 82, "magnetic_order": "none"}, "notes_on_the_results": {"notes": ["Within 1.5 eV of the Fermi level the density of states, per eV and atom and averaged over about 0.1 eV, is highest (2.46) at −0.85 eV. It stays above half of that from −1.93 to −0.48 eV. Within 1.5 eV of the Fermi level it is lowest (0.46) at +0.05 eV."]}, "run_times": {"this_property": ["Our DFT code, r²SCAN single point with density of states (6 atoms, 9×9×9 k-mesh, 17×17×17 k-mesh for the density of states): 13 s on 4 vCPUs (Intel Xeon)."]}}